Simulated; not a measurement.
{"formula": "K4Mg3H10", "space_group": "I4/mmm", "property": "band gap under pressure", "method": {"name": "r²SCAN, from cells of slightly less and more volume with the shape and atoms relaxed, at 0 K", "program": "dft", "known_error": "In our tests of r²SCAN on nine mostly stiff crystals without moments, the gap's dE/d ln V was on average 1.0 eV from the measured one and its dE/dP 7 meV per GPa, though a soft crystal's error per GPa can be many times that."}, "notes": ["The remaining notes are on the crystal's structure and ground state.", "The gap in r²SCAN is typically 20 to 30% too narrow, by our tests."], "values": {"gap_slope_with_pressure_meV_per_GPa": 109, "gap_slope_with_log_volume_eV": -3.3, "least_direct_gap_slope_with_log_volume_eV": -1.25, "hydrostatic_bulk_modulus_GPa": 30.4}, "structure": {"cell": {"a": 3.999, "c": 29.49}, "sites": [["K", "4e", 0, 0, 0.2987], ["K", "4e", 0, 0, 0.4326], ["Mg", "2a", 0, 0, 0], ["Mg", "4e", 0, 0, 0.1356], ["H", "4c", 0, 0.5, 0], ["H", "4e", 0, 0, 0.0677], ["H", "4e", 0, 0, 0.2032], ["H", "8g", 0, 0.5, 0.1352]], "relaxed_in": "r²SCAN", "starting_structure": "a calculated one from the Alexandria database"}, "ground_state": {"method": "r²SCAN", "program": "dft", "energy_above_hull_meV_per_atom": 0, "band_gap_eV": 3.73, "magnetic_order": "none"}, "notes_on_the_results": {"notes": ["With 2% less and more volume (steps of 0.02 in ln V), and the shape and atoms relaxed, the pressure changes by +0.64 and −0.58 GPa, which is a bulk modulus of 30.4 GPa. Each 1% of volume changes a by 0.31% and c by 0.38%.", "The r²SCAN gap changes by +68 meV when squeezed and by −64 meV when stretched, so dE/d ln V is −3.30 eV and dE/dP is 108.7 meV per GPa.", "The least direct gap changes by +25 meV when squeezed and by −25 meV when stretched, so its dE/d ln V is −1.25 eV and its dE/dP is 41.3 meV per GPa."]}, "run_times": {"this_property": ["r²SCAN relaxation in a fixed cell, 5 runs (17 atoms, 200 k-points): from 8 s to 12 s (both of those: 3 steps) on 16 vCPUs (Intel Xeon), summing to 53 s.", "r²SCAN single point with band energies, 3 runs (17 atoms, 49 k-points, bands at 35 k-points): 10 s each on 4 vCPUs (Intel Xeon), summing to 30 s.", "Together these used 16 vCPU-minutes."]}}